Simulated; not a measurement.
{"formula": "NdAlH6", "space_group": "R-3m", "property": "effective masses", "method": {"name": "r²SCAN without spin–orbit coupling or phonons, as the bare bands' conductivity masses, averaged over each edge's carriers at 300 K", "program": "Our DFT code and BoltzTraP2 26.3.1", "known_error": "We have no test with 4f electrons in the core, and in our tests against HSE06 with spin–orbit coupling, r²SCAN's mean masses were 8% off for the electrons of 12 semiconductors and 13% off for the holes of nine, which were mostly too light."}, "notes": ["A carrier's mass is the harmonic mean over directions.", "The distance to the next band is the least at one k-point, among the states within 0.1 eV of the edge.", "Real 4f levels, which are left out, can lie within the gap, and then take the place of a band edge.", "Coordinates of k are in the reciprocal axes of the conventional cell.", "The remaining notes are on the crystal's structure and ground state.", "Nd is calculated as trivalent, with its 4f electrons held in the core, so their moment and levels are left out. Its PAW file is pslibrary's, regenerated with an added f projector that was set by agreement with VASP.", "The gap in r²SCAN is usually too narrow, but the 4f levels that are left out, above all Pr's and Tb's, can really lie inside a wide gap, and make the real one narrower still."], "values": {"electron_mass_mₑ": 0.32, "electron_masses_by_direction_mₑ": {"in the ab plane": 0.24, "along c": 0.93}, "electron_density_of_states_mass_mₑ": 0.38, "effective_density_of_conduction_states_at_300_K_per_cm3": 5.9e+18, "conduction_bottom_at": "Γ", "distance_to_the_next_conduction_band_eV": 1.31, "hole_mass_mₑ": 0.84, "hole_masses_by_direction_mₑ": {"in the ab plane": 0.8, "along c": 0.93}, "hole_density_of_states_mass_mₑ": 2.5, "effective_density_of_valence_states_at_300_K_per_cm3": 9.7e+19, "valence_top_at": "zone-boundary point k = (0.5, 0, 0.5)", "distance_to_the_next_valence_band_eV": 0.07}, "structure": {"cell": {"a": 6.426, "c": 6.185}, "sites": [["Nd", "3a", 0, 0, 0], ["Al", "3b", 0, 0, 0.5], ["H", "18h", 0.1192, 0.8808, 0.6762]], "relaxed_in": "r²SCAN", "starting_structure": "a calculated one from the Materials Project"}, "ground_state": {"method": "r²SCAN", "program": "our DFT code", "energy_above_hull_meV_per_atom": 0, "magnetic_order_without_4f_moments": "none"}, "run_times": {"this_property": ["Our DFT code, r²SCAN single point with band energies, 5 runs (8 atoms, 128 k-points): from 6 s (bands at 94 k-points) to 8 s (bands at 320 k-points) on 4 vCPUs (AMD EPYC), summing to 35 s.", "BoltzTraP2, band interpolation and Boltzmann transport (8 atoms, 3 bands, 612 irreducible k-points): 8 s on 4 vCPUs (Intel Xeon).", "Together these used 2.9 vCPU-minutes."]}}